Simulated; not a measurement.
{"material": "amorphous Si₆₇C₃₃ at 2.599 g/cm³", "nominal_atomic_percent": {"C": 33.0, "Si": 67.0}, "how_its_cells_were_made": "Learned potentials (NEPs) cooled 6 melts of about 100 atoms (starting temperature 3100 to 3500 K) at 29 to 120 K/ps, at the stated density. Of several coolings of each, the amorphous one of lowest energy was annealed by the learned potential PET-MAD. The amorphous ones were 5 from the NEP fitted to PBEsol. VASP, in r²SCAN+rVV10 without spin, then relaxed each glass's atoms at 0 K. Springs hindered gas molecules from forming while it was hot. The density is an input. So fast a quench leaves far more dangling bonds than a real film has, and the composition may really crystallise or unmix.", "remarks": ["Some of these results are doubtful; see the notes after them."], "cell": "Number 2 of 5. One cell's values scatter about the glass's.", "atoms_in_the_cell": {"C": 33, "Si": 67}, "structure": {"method": "A learned potential's quench, last relaxed in r²SCAN+rVV10 by our DFT code.", "cubic_cell_side_angstrom": 11.333, "positions_angstrom": {"C": [[2.18, 3.62, 5.44], [8.3, 3.69, 2.93], [3.79, 2.09, 0.68], [4.52, 4.92, 10.83], [0.91, 1.43, 11.03], [7.98, 9.18, 7.64], [5.21, 4.32, 2.43], [9.45, 7.64, 1.88], [3.25, 10.45, 10.66], [3.92, 5.49, 7.66], [6.07, 11.15, 11.07], [4.6, 8.57, 3.42], [4.92, 3.42, 5.6], [6.62, 6.29, 8.97], [3.69, 6.14, 4.64], [7.91, 8.54, 10.62], [0.89, 5.56, 8.09], [10.74, 3.3, 9.09], [2.57, 3.14, 9.23], [2.64, 7.14, 10.02], [4.18, 11.17, 2.28], [2.32, 8.11, 7.09], [6.09, 7.37, 6.06], [7.06, 9.58, 2.17], [6.15, 10.56, 5.07], [6.87, 6.57, 3.54], [1.49, 4.42, 0.01], [3.0, 6.49, 1.65], [5.01, 8.47, 8.62], [5.2, 8.01, 0.21], [7.34, 5.68, 0.63], [8.59, 8.72, 4.69], [6.7, 2.84, 11.27]], "Si": [[0.64, 9.18, 7.21], [4.37, 0.22, 0.43], [4.33, 10.9, 5.69], [8.15, 4.09, 11.33], [0.14, 6.34, 4.86], [8.94, 0.52, 9.9], [1.48, 7.64, 1.56], [6.55, 9.37, 0.36], [5.3, 6.8, 7.72], [5.29, 2.93, 3.75], [2.5, 1.7, 8.04], [7.56, 2.64, 4.28], [3.68, 4.77, 5.88], [9.33, 10.5, 4.61], [0.64, 4.46, 6.34], [2.05, 3.48, 3.46], [7.02, 8.21, 8.95], [3.05, 9.37, 4.36], [10.99, 1.44, 1.13], [5.89, 6.2, 10.81], [3.79, 9.4, 7.48], [7.36, 4.54, 8.29], [2.91, 5.72, 11.28], [6.74, 3.94, 6.05], [10.31, 3.01, 7.17], [0.34, 10.8, 5.48], [5.08, 3.51, 0.68], [6.15, 2.76, 9.37], [7.36, 6.08, 5.31], [9.75, 8.21, 7.6], [7.4, 1.06, 0.26], [0.34, 1.07, 7.24], [9.62, 3.42, 1.69], [0.45, 4.47, 1.66], [3.95, 8.55, 10.22], [7.92, 8.08, 3.05], [8.42, 10.96, 2.24], [3.56, 5.23, 2.94], [5.24, 7.15, 4.4], [5.87, 0.34, 9.18], [2.29, 2.69, 11.04], [9.4, 4.55, 9.42], [0.25, 9.64, 9.48], [7.6, 0.46, 5.49], [10.04, 9.43, 1.39], [10.99, 1.53, 9.55], [5.6, 10.11, 3.24], [9.42, 7.22, 5.57], [3.52, 2.16, 6.03], [0.49, 10.73, 1.92], [3.55, 11.18, 8.92], [2.43, 6.6, 8.22], [7.11, 8.97, 5.9], [7.78, 11.12, 7.91], [10.71, 6.48, 8.98], [8.55, 7.05, 0.32], [2.63, 10.0, 2.28], [11.0, 6.6, 2.54], [6.97, 5.07, 2.44], [4.14, 7.94, 1.73], [1.01, 4.19, 9.39], [3.63, 1.69, 2.57], [1.41, 10.91, 11.0], [4.17, 4.13, 9.09], [0.89, 7.67, 10.52], [9.45, 9.69, 10.5], [2.28, 7.42, 5.25]]}}, "density": {"method": "It's an input.", "g_per_cm3": 2.6}, "pressure": {"method": "The static pressure at that density, in r²SCAN+rVV10 by our DFT code.", "known_error": "It was within 1.5 GPa of VASP's in 19 films. It depends on the quench, and isn't a prediction of a deposited film's stress.", "gpa": -5.1}, "thermal_conductivity": {"method": "Calculated by the harmonic theory of Allen and Feldman, in r²SCAN+rVV10 without spin, by our plane-wave PAW DFT code. That relaxed the cell's atoms again at its volume, to 0.003 eV/Å, and found its force constants by perturbation theory, at 500 eV and the k-point (¼, ¼, ¼). They were interpolated to 4×4×4 wavevectors. The long-ranged forces of the Born charges are left out in this cell, where the filled and empty levels at that k-point, which may be a defect's, lie within 0.5 eV, and the levels there are smeared by 0.05 eV. A mode's diffusivity sums its couplings to the others by the heat flux, and we gave that sum's delta function a Gaussian's standard deviation of 1.4 meV, which is four spacings of the lower half of the modes. The modes have Bose–Einstein statistics, and the structure is frozen at every temperature. Anharmonicity, the long free paths of sound waves, any electrons' heat and a film's interfaces are left out.", "known_error": "It failed its check, and can read far too low. For 17 films of silicon nitride, silicon and carbon at room temperature, it gave a median 0.7 of the measured value, and 0.4 to 1.0 for eight in ten. It told them apart no better than one constant does. Hydrogenated silicon came out at a third of the measured value, and a bulk diamond-like carbon at under a tenth. Three carbon films read 0.8 to 1.5 at room temperature, and 0.4 to 0.9 at 100 K.", "cautions": ["Some of these results are doubtful; see the notes after them."], "at_300_k_w_per_m_k": 0.851, "along_x_y_and_z_at_300_k_w_per_m_k": [0.847, 0.794, 0.912], "by_temperature_w_per_m_k": {"100 K": 0.402, "150 K": 0.594, "200 K": 0.719, "250 K": 0.799, "300 K": 0.851, "400 K": 0.913, "500 K": 0.945, "600 K": 0.964}, "notes_on_the_results": {"cautions": ["In this cell, halving or doubling the Gaussian changes the value at 100 K by 15%."]}}, "notes_on_the_results": {"remarks": ["1 of the 6 melts ended with crystallites or stacked layers, and is left out."]}, "run_times": ["r²SCAN+rVV10 relaxation, perturbation theory and Allen–Feldman sums in our DFT code (100 atoms): 564 s on 16 vCPUs (AMD EPYC)."]}